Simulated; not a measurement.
{"formula": "Co3O2F4", "space_group": "P2_1/c", "property": "magnetic ground state among collinear orders", "method": {"name": "r²SCAN+U (U = 2.3 eV on Co)", "program": "dft", "known_error": "On oxides and halides with a U in our tests, it told rightly whether a magnet has a net moment or is an antiferromagnet in 158 of 184, missed measured ordered moments by 0.3 μB on average, and gave an order to 10 of 11 that really have none. Its competing phases and elements may have used one too. Put on one zero, their energies agreed within 0.13 meV per atom in nine of ten, but about one magnetic run in fifty ended in another state."}, "notes": ["The moments are spins alone, and a site's is that within a sphere whose radius is about 0.4 of its atom's shortest bond.", "A label such as Co1 counts that element's sites, in the structure's order.", "In our tests on five chlorides and bromides, the gap in r²SCAN with a U was up to 1.5 eV too narrow. We have tested no fluoride, whose gap may be several eV too narrow."], "caution": "Some of these results are doubtful; see the notes after them.", "structure": {"cell": {"a": 4.547, "b": 4.616, "c": 10.301, "beta": 115.88}, "sites": [["Co", "2a", 0, 0, 0], ["Co", "4e", 0.2872, 0.0374, 0.3265], ["O", "4e", 0.033, 0.1831, 0.8336], ["F", "4e", 0.3029, 0.6865, -0.0004], ["F", "4e", 0.3832, 0.2262, 0.1692]], "relaxed_in": "r²SCAN+U (U = 2.3 eV on Co)", "starting_structure": "a calculated one from the Materials Project"}, "values": {"magnetic_order": "antiferromagnetic", "kind_of_order_is_decided_in_this_method": false, "net_moment_μB_per_formula_unit": 0.0, "site_moments_μB": {"Co1": [2.5, -2.5], "Co2": [2.8, -2.8], "O": [0.21, -0.21], "F1": [0.06, -0.06], "F2": [0.03, -0.03]}, "list_of_orders": [{"order": "the ground state's order (spins opposed in none of the Co1–Co2 pairs at 3.06 Å, none of the Co2–Co2 pairs at 3.23 Å, all at 3.39 Å, all of the Co1–Co2 pairs at 3.43 Å, all of the Co2–Co2 pairs at 3.78 Å, all of the Co1–Co2 pairs at 3.86 Å and all of the Co1–Co1 pairs at 5.67 Å)", "energy_meV_per_magnetic_atom": -135}, {"order": "spins opposed in none of the Co1–Co2 pairs at 3.06 Å, all of the Co2–Co2 pairs at 3.23 Å, all at 3.39 Å, all of the Co1–Co2 pairs at 3.43 Å, none of the Co2–Co2 pairs at 3.78 Å, none of the Co1–Co2 pairs at 3.86 Å and all of the Co1–Co1 pairs at 5.67 Å", "energy_meV_per_magnetic_atom": -123}, {"order": "spins opposed in half of the Co1–Co2 pairs at 3.06 Å, all of the Co2–Co2 pairs at 3.23 Å, all at 3.39 Å, half of the Co1–Co2 pairs at 3.43 Å, all of the Co2–Co2 pairs at 3.78 Å, half of the Co1–Co2 pairs at 3.86 Å and all of the Co1–Co1 pairs at 5.67 Å", "energy_meV_per_magnetic_atom": -104}, {"order": "spins opposed in all of the Co1–Co2 pairs at 3.06 Å, all of the Co2–Co2 pairs at 3.23 Å, all at 3.39 Å, none of the Co1–Co2 pairs at 3.43 Å, none of the Co2–Co2 pairs at 3.78 Å, all of the Co1–Co2 pairs at 3.86 Å and all of the Co1–Co1 pairs at 5.67 Å", "energy_meV_per_magnetic_atom": -65}, {"order": "parallel spins", "energy_meV_per_magnetic_atom": 0}]}, "ground_state": {"method": "r²SCAN+U", "program": "dft", "energy_above_hull_meV_per_atom": 76}, "notes_on_the_results": {"notes": ["By their coarse meshes of k-points, the list's energies can be several meV off.", "Spins are parallel out to 3.26 Å, and opposed in all of the Co2–Co2 pairs at 3.32 Å and in all of the Co1–Co2 pairs at 3.39 Å. The spins form alternating (010) layers, 2.3 Å apart.", "This is the lowest state found from 19 collinear starts. The list's distances and energies, per Co, are from rougher runs with fewer k-points, on the structure relaxed from parallel spins. With the two compared states relaxed and with the full k-points, this state lies 155 meV per Co below parallel spins. The list leaves out further states, from −103 up.", "The electrons with a U may settle in several states, and this is the lowest that a search found in this cell."]}}